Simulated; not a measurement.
{"material": "P4/mmm SrNb₄O₆(001) on Im-3m Fe(100)", "family": "joints between two conductors", "design": {"substrate": "Fe", "film": "SrNb4O6", "fit": 1}, "method": "One abrupt interface between two stoichiometric slabs in vacuum, at 0 K, with the film strained to the substrate. Indices are on the axes of each space group's standard setting. Each crystal was relaxed beforehand in r²SCAN+rVV10 in VASP. The learned potential PET-MAD ranked its faces and endings, and with D3 chose the arrangement, and but for magnetic metals and some other magnets set the film's thinning and inner displacements and each slab's far face, which DFT holds as they are. r²SCAN+rVV10 in our DFT code (PAW, 480 eV, dipole correction) relaxed up to 6 Å on each side of the interface, and the same atoms of each slab alone, for up to three pairs of endings. The values are those of the pair with the highest work of separation less the cost of its two cuts, which is the potential's less what the bare slabs gain in DFT.", "check_against_measurements": {"summary": "The works were compared with published values for 30 pairs. The 6 pairs of solid elements, whose values rest on estimated surface energies, were 0.27 J/m² off (root mean square), but the 24 of a metal on a carbide, nitride or boride, mostly measured as liquid drops and then raised by 28% (the median by which the solid metals' calculated surface energies exceed their liquids' measured surface tensions), were 1.3 J/m² too high on average, and their differences hardly beat predicting none (1.15 against 1.26 J/m²). The work functions of 41 faces, nearly all of elements, were 0.31 eV off, and 0.11 eV too low on average. Works between other compounds, and the distance, are unchecked. About a fifth of the library was added after this comparison: most of its magnets, ordered alloys and semimetals, every crystal of over 24 atoms, and those with Pr, Nd or a noble gas.", "properties": {"work of separation": {"bar": "missed, with an error in a change of 1.18 J/m², against a bar of 0.45 and 1.44 for predicting no change", "least_change_taken_as_resolved": "1.45 J/m²"}, "contact potential": {"bar": "missed, with an error in a change of 0.41 eV, against a bar of 0.30 and 0.82 for predicting no change", "least_change_taken_as_resolved": "0.45 eV"}}}, "warnings": ["Nothing tests how far the two crystals would react in time, or whether this interface could be grown. Other faces, endings or oxygen contents can give very different values."], "substrate": {"formula": "Fe", "space_group": "Im-3m", "lattice_lengths_A": [2.855, 2.855, 2.855], "face": "(100)", "cells_in_the_ending": 1, "outer_planes_before_relaxing": "Fe, Fe at 1.4 Å, Fe at 2.9 Å", "bare_work_function_eV": 3.81}, "film": {"formula": "SrNb4O6", "space_group": "P4/mmm", "lattice_lengths_A": [4.162, 4.162, 16.19], "face": "(001)", "cells_in_the_ending": 1, "outer_planes_before_relaxing": "NbO₂, Nb₂O at 2.2 Å", "on_the_relaxed_bare_face": "each element's outermost atom lies at a depth of 0.0 Å for O, 0.1 Å for Nb and 10.4 Å for Sr", "note": "The lattice lengths are the unstrained crystal's, and the bare levels the strained film's.", "bare_work_function_eV": 2.78}, "fit": "1 cell of SrNb₄O₆(001) on 2 of Fe(100), with [010] along [01-1], in 16.3 Å² and 40 atoms; the film is strained by −3.0% and −3.0% in the plane and +1.7% along its normal", "values": {"work_of_separation_J_per_m2": 2.46, "shortest_distance_across_A": 2.02, "contact_potential_eV": -1.02}, "standard_errors": {}, "definitions": {"work_of_separation_J_per_m2": "The energy to part the interface into two relaxed slabs, with the film still strained.", "shortest_distance_across_A": "The shortest distance between an atom of the substrate and one of the film.", "contact_potential_eV": "The film's work function less the substrate's, on the bare faces that join."}, "search": ["the learned potential PET-MAD, with D3's dispersion, relaxed 32 placings of 2 pairs of endings, and has a work of separation of 4.34 J/m² for this one", "SrNb₄O₆ ends, before relaxing and in one cell of its face, in NbO₂, Nb₂O at 2.2 Å", "the potential has no spin, and was given Cr in place of Fe", "in the search, ferromagnetic Fe kept its bulk's structure throughout"], "other_endings": [], "bonding": "shortest distance across 2.02 Å (O–Fe, the film's atom first); contacts within 1.17 times their covalent radii and 0.7 Å of both atoms' shortest: O–Fe 12.3 per nm² at 2.02 Å, Nb–Fe 30.7 per nm² at 2.72–3.19 Å", "structure": {"cell_A": [[2.855, 2.855, 0.0], [-2.855, 2.855, 0.0], [0.0, 0.0, 40.96]], "symbols": "Fe Fe Fe Fe Fe Fe Fe Fe Fe Fe Fe Fe Fe Fe Fe Fe Fe Fe Sr O Nb O O O Sr O O Nb Nb Nb O Nb O O O Nb Nb Nb O O", "substrate_atoms": 18, "positions_from_the_learned_potential_A": [[0.0, 0.0, 6.54], [1.43, 1.43, 7.97], [0.0, 0.0, 9.4], [1.43, 1.43, 10.83], [0.0, 0.0, 12.25], [1.43, 1.43, 13.68], [0.0, 0.0, 15.11], [1.43, 1.43, 16.54], [0.0, 0.0, 17.96], [0.0, 2.86, 6.54], [-1.43, 1.43, 7.97], [0.0, 2.86, 9.4], [-1.43, 1.43, 10.83], [0.0, 2.86, 12.25], [-1.43, 1.43, 13.68], [0.0, 2.86, 15.11], [-1.43, 1.43, 16.54], [0.0, 2.86, 17.96], [-1.42, 4.29, 34.15], [1.42, 4.26, 34.42], [-1.42, 1.42, 32.43], [-2.85, 2.85, 32.44], [-0.0, 2.85, 32.44], [1.42, 4.27, 30.46], [-1.42, 4.28, 30.25], [0.0, 5.7, 28.47], [0.0, 2.85, 28.47], [1.43, 4.28, 28.31], [0.0, 5.7, 26.32], [0.0, 2.85, 26.32], [-1.43, 4.28, 26.23], [1.43, 4.28, 24.06], [0.0, 5.7, 24.16], [-0.0, 2.85, 24.16], [-1.43, 4.28, 21.98], [0.0, 5.7, 22.01], [-0.0, 2.85, 22.01], [1.43, 4.28, 19.67], [-0.0, 5.7, 19.93], [-0.0, 2.85, 19.92]], "relaxed_positions_A": [[0.0, 0.0, 6.54], [1.43, 1.43, 7.97], [0.0, 0.0, 9.4], [1.43, 1.43, 10.83], [0.0, 0.0, 12.25], [1.43, 1.43, 13.66], [-0.0, -0.0, 15.11], [1.43, 1.43, 16.51], [0.0, -0.0, 17.91], [0.0, 2.86, 6.54], [-1.43, 1.43, 7.97], [0.0, 2.86, 9.4], [-1.43, 1.43, 10.83], [0.0, 2.86, 12.25], [-1.43, 1.43, 13.67], [-0.0, 2.85, 15.11], [-1.43, 1.43, 16.54], [-0.0, 2.85, 17.91], [-1.42, 4.29, 34.18], [1.41, 4.26, 34.45], [-1.43, 1.43, 32.46], [-2.85, 2.85, 32.47], [-0.0, 2.85, 32.47], [1.42, 4.27, 30.49], [-1.42, 4.28, 30.28], [-0.0, 5.7, 28.5], [-0.0, 2.85, 28.5], [1.43, 4.28, 28.34], [0.0, 5.7, 26.35], [-0.0, 2.85, 26.35], [-1.43, 4.28, 26.26], [1.43, 4.28, 24.09], [-0.0, 5.71, 24.19], [-0.0, 2.85, 24.19], [-1.43, 4.28, 21.96], [-0.0, 5.71, 22.01], [-0.0, 2.85, 22.01], [1.43, 4.28, 19.73], [-0.0, 5.71, 19.93], [0.0, 2.85, 19.93]], "largest_force_eV_per_A": 0.07}, "run_times": ["structure search with the learned potential PET-MAD and D3 (40 atoms): 107 s on 16 vCPUs (AMD EPYC).", "r²SCAN+rVV10 relaxation of a slab in our DFT code, 2 runs (22 to 40 atoms): 73 to 2,369 s each on 16 vCPUs (Intel Xeon).", "r²SCAN+rVV10 single point of a slab in our DFT code, 2 runs (22 to 40 atoms): 64 to 767 s each on 16 vCPUs (AMD EPYC, Intel Xeon).", "r²SCAN+rVV10 relaxation of a slab in our DFT code (18 atoms): 62 s on 16 vCPUs (Intel Xeon).", "r²SCAN+rVV10 single point of a slab in our DFT code (18 atoms): 52 s on 16 vCPUs (Intel Xeon)."]}